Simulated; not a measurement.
{"formula": "V5Ge", "space_group": "Cmmm", "property": "Bader charges", "method": {"name": "r²SCAN, with Bader's analysis of the density", "program": "our DFT code", "known_error": "In our tests on over 100 crystals, our DFT code's and VASP's mean charges of an element differed by 0.01 e in the median, and by about 0.3 e at most, in perchlorates, where our DFT code's match a calculation with all the electrons."}, "notes": ["Sites are numbered by element in the order of the structure's list, and are given only where an element's atoms differ by 0.05 e or more.", "A Bader charge is not an oxidation state: in a salt it's usually smaller, and in an alloy it also counts how the atoms share the space.", "Our own script averages the atoms' charges, and gives any maximum of the density on a bond between two like atoms of a non-metal or metalloid to those atoms.", "Electrons between the atoms, as in an electride, count as an atom's unless the density has a maximum there."], "caution": "The crystal's structure or ground state is in some doubt; see the notes after the results.", "values": {"mean_charges_e": {"V": 0.25, "Ge": -1.23}, "charges_of_unlike_sites_e": {"V1": 0.4, "V2": 0.22, "V3": 0.19}, "mean_basin_volumes_Å3": {"V": 12.4, "Ge": 18.0}}, "structure": {"cell": {"a": 4.134, "b": 12.349, "c": 3.143}, "sites": [["V", "2a", 0, 0, 0], ["V", "4i", 0, 0.3278, 0], ["V", "4j", 0, 0.161, 0.5], ["Ge", "2c", 0.5, 0, 0.5]], "relaxed_in": "r²SCAN", "starting_structure": "a calculated one from the Alexandria database"}, "ground_state": {"method": "r²SCAN", "program": "our DFT code", "energy_above_hull_meV_per_atom": 48, "magnetic_order": "antiferromagnetic", "kind_of_order_is_decided_in_this_method": false}, "notes_on_the_results": {"notes": ["The remaining notes are on the crystal's structure and ground state.", "The magnetic order is undecided, since the lowest states are too close to rank with confidence. Only some starts reach its moments, and DFT often gives such a metal moments that the real one lacks, so this one's may not be real."]}, "run_times": {"this_property": ["Our DFT code, r²SCAN single point with Bader charges (12 atoms, 540 k-points, spin-polarised): 33 s on 16 vCPUs (AMD EPYC)."]}}